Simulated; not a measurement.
{"formula": "TaPt2", "space_group": "Cmcm", "property": "vacancy", "of": {"defect": "Ta vacancy", "ends_as": "Pt on Ta's site beside a vacancy of Pt", "charge": 0}, "method": {"name": "r²SCAN supercell, relaxed in a fixed cell", "program": "dft", "known_error": "In 25 pure metals the vacancy's energy was 0.3 eV from the measured one on average and up to 1.1 eV off; no alloy or metallic compound was checked, and of magnetic compounds only two oxides, whose O vacancies were 0.3 and 0.9 eV too high."}, "notes": ["It is in a supercell of 48 atoms that repeats every 9.6 Å.", "In the compound the chemical potential of Ta is at most its element's, and wherever it is lower, the vacancy costs less by as much.", "The values leave out spin–orbit coupling."], "structure": {"cell": {"a": 8.433, "b": 4.809, "c": 4.769}, "sites": [["Ta", "4c", 0, 0.2323, 0.25], ["Pt", "8g", 0.162, 0.7211, 0.25]], "relaxed_in": "r²SCAN", "starting_structure": "a measured one from the Crystallography Open Database"}, "values": {"formation_energy_with_its_atom_put_in_its_element_eV": 3.94, "the_same_with_no_atom_moved_eV": 4.64, "element_as": "bcc Ta (space group Im-3m)", "change_of_net_moment_muB": 0.0}, "ground_state": {"method": "r²SCAN", "program": "dft", "energy_above_hull_meV_per_atom": 0, "magnetic_order": "none"}, "notes_on_the_results": {"notes": ["Relaxing moves the nearest atoms: 10 Pt by between 2.61 Å inwards and 0.17 Å outwards. One Pt atom moves into the empty site and leaves its own, so the defect is an antisite beside a vacancy of Pt. The distances that shorten by 0.4 Å or more, to under 3.6 Å, are 2 Pt–Ta from 5.35 to 3.07 Å, 2 Pt–Pt from 3.19 to 2.78 Å, 2 Pt–Pt from 4.20 to 2.79 Å, 2 Pt–Pt from 4.83 to 2.88 Å and 1 Pt–Pt from 5.53 to 2.92 Å.", "One Pt lies 5.5 Å away, about as far as the supercell reaches, yet its bond to one Pt, which is 4.3 Å from the defect, goes from 3.19 to 3.30 Å. So the distortion may be that of the defect and its copies together, and a lone one's may differ. Those distances are from the nearer of the moved atom's old and new sites. A learned potential (PET-OMat) gave DFT its first guess, and found no other low minimum by pushing the atoms around this vacancy. The potential also relaxed nearby atoms of other elements into the empty site. Only its lowest result was a further starting structure for DFT, with one Pt moved in from 2.7 Å away. That led to the lowest form. A form with the site still empty could persist behind a barrier, which wasn't calculated. Such a search can miss a still lower form. Also relaxed: the same site from its first guess, 0.28 eV higher (its largest move is Ta's 0.16 Å)."]}, "run_times": {"this_property": ["The learned potential PET-OMat, relaxations of a supercell with a vacancy (47 atoms, 1 defect position): 27 s on 16 vCPUs (AMD EPYC).", "r²SCAN relaxation in a fixed cell (47 atoms, 3×3×3 k-mesh, 5 steps): 49 s on 16 vCPUs (AMD EPYC).", "r²SCAN relaxation in a fixed cell, 2 runs (3×3×3 k-mesh): 9.4 min (47 atoms, 6 steps) and 11 min (48 atoms, 5 steps) on 4 vCPUs (Intel Xeon).", "r²SCAN single point, 5 runs (47 atoms): from 25 s (3×3×3 k-mesh) to 5.0 min (192 k-points) on 16 vCPUs, summing to 9.2 min.", "r²SCAN single point, 4 runs: from 5 s (6 atoms, 216 k-points) to 12 min (47 atoms, 3×3×3 k-mesh, spin-polarised) on 4 vCPUs, summing to 23 min.", "Together these used 5.7 vCPU-hours.", "Its runs, timed or not, include those on the perfect crystal, but not any shared ones behind its element's energy.", "Besides those, the learned potential PET-OMat, relaxations with an atom of another element moved into the empty site: 4 min on 16 vCPUs (Intel Xeon), for 64 vacancies at once."]}}